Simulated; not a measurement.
{"formula": "CeAuIn", "space_group": "P-62m", "property": "Mössbauer parameters", "of": {"nucleus": "197Au"}, "method": {"name": "r²SCAN", "program": "dft", "known_error": "Those of linear gold(I) were 11 to 38% too small, and those of square-planar gold(III) up to 1.9 mm/s off, most of all where the measured one is near zero. These runs use the DFT code's usual PAW data, as the ground state did."}, "notes": ["The hyperfine field rests on the calculated magnetic order, leaves out its orbital and dipolar parts, which can be as large, and isn't given as a value. It has hardly been tested at this nucleus, and may be several times off.", "Spin–orbit coupling is left out, which can move the gradients at and beside Ce, Au and In. In our tests it moved some heavy elements' by next to nothing, and Bi's in Bi₂Se₃ by over half.", "The gradients are those of the magnetic state, whose order, uneven filling of the orbitals or slight distortion can give a site a gradient or an asymmetry that the structure's symmetry forbids.", "The line was fitted to shifts from −1.47 to +2.45 mm/s, so one outside that range may be further off.", "The remaining notes are on the crystal's structure and ground state.", "r²SCAN leaves the 4f electron of trivalent Ce at the Fermi level, which can make an insulator a metal. A partly filled 4f shell has several states in r²SCAN, and a calculation can end in one that is up to 0.1 eV per atom above the lowest.", "r²SCAN can give a metal moments that are too large, or that the real one lacks, and can choose the wrong order."], "caution": "The crystal's structure or ground state is in some doubt; see the notes after the results.", "values": {"sites": {"Au1": {"isomer_shift_mm_per_s": null, "quadrupole_splitting_mm_per_s": -0.32, "Vzz_1e21_V_per_m2": -3.0, "asymmetry": 0, "Vzz_axis": "along c", "contact_hyperfine_field_T": null}, "Au2": {"isomer_shift_mm_per_s": null, "quadrupole_splitting_mm_per_s": 3.24, "Vzz_1e21_V_per_m2": 30.6, "asymmetry": 0, "Vzz_axis": "along c", "contact_hyperfine_field_T": null}}}, "structure": {"cell": {"a": 7.766, "c": 4.269}, "sites": [["Ce", "3f", 0.4146, 0, 0], ["Au", "1a", 0, 0, 0], ["Au", "2d", "1/3", "2/3", 0.5], ["In", "3g", 0.7523, 0, 0.5]], "relaxed_in": "r²SCAN", "starting_structure": "a measured one from the Crystallography Open Database"}, "ground_state": {"method": "r²SCAN", "program": "dft", "energy_above_hull_meV_per_atom": 0, "magnetic_order": "ferromagnetic", "kind_of_order_is_decided_in_this_method": false}, "notes_on_the_results": {"notes": ["The parameters are for atoms at rest. Velocities are for the γ ray of 77.3 keV. The splitting has the sign of eQVzz, for the ground level's tabulated quadrupole moment Q of +547 mb (Stone, IAEA, INDC(NDS)-0833, 2021). A site's number counts its element's sites in the structure's order.", "At Au1 the isomer shift comes out as +4.07 mm/s.", "At Au1 the calculation gives a contact hyperfine field of −4.1 T, counted as positive along the crystal's net spin moment.", "At Au2 the isomer shift comes out as +5.79 mm/s.", "At Au2 the calculation gives a contact hyperfine field of −14.4 T, counted as positive along the crystal's net spin moment.", "By Löwdin's projections in the DFT code, Au1's d orbitals hold 9.54 electrons, and dxy + dx²−y² − (dxz + dyz)/2 − dz² is +0.02, with z along the axis of Vzz; Au2's d orbitals hold 9.54 electrons, and dxy + dx²−y² − (dxz + dyz)/2 − dz² is +0.01, with z along the axis of Vzz. These counts move charge from anions to cations, so they compare only between sites with like neighbours, and to about 0.03 electron. A positive imbalance makes Vzz more positive, but uneven p orbitals, which aren't counted, often outweigh it.", "The isomer shift is against a source in Pt, from the density at the nucleus by a straight line that is fitted to the measured shifts of 12 sites. It misses those by nearly a fifth of their range, so the shift isn't given as a value.", "The remaining notes are on the crystal's structure and ground state.", "One compound that might be among its lowest competing phases, Ce₂Au₃In₅ (space group Pnma, with 80 atoms in its primitive cell), went uncalculated, so the energy above the hull may be too low.", "The magnetic order is undecided, since the lowest states are too close to rank with confidence.", "The magnetic order is in doubt, since the runs that ranked the orders may have filled the orbitals differently."]}, "run_times": {"this_property": ["r²SCAN single point with electric field gradients, 3 runs (9 atoms, 2,299 k-points, spin-polarised): 2.7 to 10 min each on 16 vCPUs (Intel Xeon), summing to 16 min.", "r²SCAN search for the lowest filling of the orbitals with electric field gradients (9 atoms, 2,299 k-points, spin-polarised): 11 min on 16 vCPUs (Intel Xeon).", "r²SCAN single point with electric field gradients on a coarser k-mesh as a check, 3 runs (9 atoms, 960 k-points, spin-polarised): 2.9 to 7.4 min each on 4 vCPUs (Intel Xeon), summing to 14 min.", "r²SCAN search for the lowest filling of the orbitals with electric field gradients on a coarser k-mesh as a check (9 atoms, 960 k-points, spin-polarised): 8.9 min on 4 vCPUs (Intel Xeon).", "r²SCAN single point (9 atoms, 588 k-points, spin-polarised): 1.8 min on 16 vCPUs (AMD EPYC).", "Together these used 9.2 vCPU-hours."]}}